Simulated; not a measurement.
{"formula": "K2TeI6", "space_group": "P2_1/c", "property": "point defect", "of": {"defect": "I vacancy", "site": ["I", "4e", 0.1636, 0.0047, 0.2533]}, "method": {"name": "r²SCAN+rVV10 supercell at one k-point, searched from several starting structures in PBEsol, corrected for its size, and set against HSE06's band edges", "program": "VASP 6.6.1, with our DFT code for the band edges and the permittivity, and pydefect 0.10.1 for the correction", "known_error": "Seven anion vacancies' levels were 0.6 eV from measured ones on average; formation energies were 0.5 eV off for Schottky and Frenkel pairs, nearly all in halides, and a like calculation of neutral oxygen vacancies was 0.8 eV off."}, "notes": ["Charges from +1 to −1 were calculated, in a supercell of 54 atoms whose images lie 11.4 Å apart. There, at one mean-value k-point, away from Γ, VASP relaxed nine defect structures with PBEsol, and then, with r²SCAN+rVV10, the best at each charge that the defect held. A relaxation stops, often at its first step in the second functional, once it is predicted to gain under 4 meV more in the first or 8 meV in the second, and that gain is counted. One that runs out of steps may have up to 50 meV left. The size correction (after Kumagai and Oba) uses a static permittivity of 8.2 to 8.8 by axis. Of three sites it is on the one that is lowest at a charge of +1, by 0.10 and 0.11 eV in PBEsol. Its other charges were started only there, and on another site its levels may differ.", "The remaining notes are on the crystal's structure and ground state.", "The gap of a halide in r²SCAN+rVV10 is typically 25 to 35% too narrow, by our tests.", "With spin–orbit coupling a gap in r²SCAN+rVV10 is usually too narrow, so it needn't be nearer the real one than the gap without."], "caution": "Some of these results are doubtful; see the notes after them.", "values": {"host_band_gap_eV": 2.17, "stable_charges": [1, 0, -1], "transition_levels": [{"charges": "+1/0", "above_valence_band_eV": 0.96, "below_conduction_band_eV": 1.21}, {"charges": "0/-1", "above_valence_band_eV": 1.51, "below_conduction_band_eV": 0.66}], "formation_energy_with_fermi_level_at_valence_band_top_eV": {"+1": -0.05, "0": 0.91, "-1": 2.41}, "formation_energy_with_fermi_level_in_mid_gap_eV": 0.91, "growth_for_these_energies": {"chemical_potentials_from_elements_at_0_K_eV": {"I": -0.24}, "in_equilibrium_with": ["elemental Te", "solid KI from the Materials Project"]}, "unpaired_electrons": {"+1": 0, "0": 1, "-1": 0}, "capture_of_a_carrier": {"charge_before": 1, "captures": "electron", "zero_phonon_line_eV": 1.21, "relaxation_energy_eV": 0.84, "mean_phonon_energy_meV": 12, "huang_rhys_factor": 68.5, "classical_barrier_to_nonradiative_capture_eV": 0.04, "emission_peak_if_radiative_eV": null, "emission_width_at_300_K_eV": null}}, "structure": {"cell": {"a": 7.889, "b": 8.269, "c": 13.759, "beta": 124.45}, "sites": [["K", "4e", 0.2818, 0.0854, 0.7532], ["Te", "2a", 0, 0, 0], ["I", "4e", 0.1636, 0.0047, 0.2533], ["I", "4e", 0.2307, 0.6976, 0.0382], ["I", "4e", 0.3529, 0.1968, 0.0466]], "relaxed_in": "r²SCAN+rVV10", "starting_structure": "a calculated one from the Materials Project"}, "ground_state": {"method": "r²SCAN+rVV10", "program": "our DFT code", "energy_above_hull_meV_per_atom": 0, "magnetic_order": "none"}, "notes_on_the_results": {"notes": ["Aligned by the mean electrostatic potential, HSE06's valence-band top lies 0.21 eV below r²SCAN+rVV10's, and its conduction-band bottom 0.15 eV above r²SCAN+rVV10's, whose gap is 1.81 eV with the supercell's settings. These values leave out spin–orbit coupling, which narrows the ground state's gap by 0.24 eV. Unless it is said below, a deep level stays put while those edges move, so its depth changes by that edge's shift.", "At a charge of +1, its nearest Te (at first 2.95 Å away) moves about 0.25 Å outwards, and its 2 nearest K (at first 3.52 to 3.54 Å away) move about 0.2 Å outwards. At a charge of 0, with one unpaired electron and 92% of the atoms' spin on one Te and one I, its nearest Te (at first 2.95 Å away) moves about 0.2 Å inwards, and its 2 nearest K (at first 3.52 to 3.54 Å away) move about 0.05 Å outwards. At a charge of −1, its nearest Te (at first 2.95 Å away) moves about 0.5 Å inwards, and its 2 nearest K (at first 3.52 to 3.54 Å away) move by under 0.05 Å on average.", "By these energies the crystal can't form from I₂ at 1000 K and 1 bar (−1.06 eV for I), so the growth that needs the least of that gas is taken, whether or not it is the best.", "At a charge of +1 the defect can capture an electron from the conduction-band bottom, which frees 1.21 eV. The atoms then move, by 13.4 amu^½ Å in mass-weighted distance, and give 0.84 eV to phonons, so the emission peaks at 0.37 eV. Of that relaxation, 0.08 eV is the correction for the cell's size, mostly for the ions' polarisation beyond it. The motion and its forces are only those within the cell. By the forces that set off that motion, the phonons' mean energy is 12 meV, and so the Huang–Rhys factor is 68. That makes the band 0.24 eV wide at half its height in the cold, and 0.49 eV at 300 K. The two states' parabolas cross 0.04 eV up, which is the classical barrier to capture without light. Any error in HSE06's gap passes into these energies. Stiff modes rule the phonons' mean energy, so the Huang–Rhys factor is a lower bound. By these energies so much of what the capture frees goes to phonons that it would hardly give light, so its peak and width are only for information. The electron is taken from its band's edge, though by this method it first traps itself in this crystal, by 0.26 eV, which would lower the zero-phonon line by as much. In our tests in GaN, this method's emission peaks were 0.15 to 0.9 eV too low.", "With the Fermi level less than 0.05 eV above the valence-band top its energy is below zero, so it would form until it had pushed the Fermi level back.", "The remaining notes are on the crystal's structure and ground state.", "Only estimates put some other structures of this formula higher, so one may still be lower. They rest partly on a stored DFT result in our DFT code's r²SCAN, shifted by a fit to the scale of our DFT code's r²SCAN+rVV10, and partly on a structure that a learned potential relaxed, and DFT didn't.", "The ground state's band edges weren't searched for again with spin–orbit coupling, so its gap with that may be too wide."]}, "run_times": {"this_property": ["Our DFT code, r²SCAN single point (18 atoms, 18 k-points): 20 s on 4 vCPUs (AMD EPYC).", "Our DFT code, r²SCAN single point (18 atoms, 60 k-points): 16 s on 16 vCPUs (AMD EPYC).", "Our DFT code, r²SCAN single point with band energies, 6 runs (18 atoms): from 9 s (36 k-points, bands at 4 k-points) to 25 s (18 k-points, bands at 56 k-points) on 16 vCPUs (AMD EPYC), summing to 86 s.", "Our DFT code, HSE06 single point with band energies (18 atoms, 18 k-points, bands at 4 k-points): 3.4 min on 32 vCPUs (AMD EPYC).", "Our DFT code, r²SCAN DFPT Γ-point phonons, permittivity and Born charges with their ground state (18 atoms, 24 k-points, further k-points of its own for the field's response): 3.5 min on 16 vCPUs (Intel Xeon).", "pydefect, finite-size charge corrections, 9 runs: 2 to 4 s each on 4 vCPUs, summing to 20 s.", "Its runs, timed or not, include those on the perfect crystal, and any on an element, but not those behind its hull of competing phases."]}}